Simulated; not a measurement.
{"formula": "Ba3Au8Zn3", "space_group": "C2/m", "property": "Mössbauer parameters", "of": {"nucleus": "197Au"}, "method": {"name": "r²SCAN", "program": "dft", "known_error": "Those of linear gold(I) were 11 to 38% too small, and those of square-planar gold(III) up to 1.9 mm/s off, most of all where the measured one is near zero."}, "notes": ["Spin–orbit coupling is left out, which can move the gradients at and beside Au. In our tests it moved some heavy elements' by next to nothing, and Bi's in Bi₂Se₃ by over half.", "Where the asymmetry is near 1, the signs and Vzz's axis say little.", "The line was fitted to shifts from −1.47 to +2.45 mm/s, so one outside that range may be further off."], "structure": {"cell": {"a": 17.271, "b": 4.603, "c": 9.506, "beta": 120.33}, "sites": [["Ba", "2a", 0, 0, 0], ["Ba", "4i", 0.2951, 0, 0.333], ["Au", "4i", 0.1065, 0, 0.3864], ["Au", "4i", 0.1383, 0, 0.8468], ["Au", "4i", 0.3602, 0, 0.7578], ["Au", "4i", 0.4819, 0, 0.3006], ["Zn", "2c", 0, 0, 0.5], ["Zn", "4i", 0.3216, 0, 0.9924]], "relaxed_in": "r²SCAN", "starting_structure": "a calculated one from the Alexandria database"}, "values": {"sites": {"Au1": {"isomer_shift_mm_per_s": null, "quadrupole_splitting_mm_per_s": 2.69, "Vzz_1e21_V_per_m2": 25.2, "asymmetry": 0.18, "Vzz_axis": "at 79° to its shortest bond (to Zn)"}, "Au2": {"isomer_shift_mm_per_s": null, "quadrupole_splitting_mm_per_s": 3.01, "Vzz_1e21_V_per_m2": 28.2, "asymmetry": 0.16, "Vzz_axis": "at 71° to its shortest bond (to Zn)"}, "Au3": {"isomer_shift_mm_per_s": null, "quadrupole_splitting_mm_per_s": 3.46, "Vzz_1e21_V_per_m2": 29.3, "asymmetry": 0.84, "Vzz_axis": "at 84° to its shortest bond (to Zn)"}, "Au4": {"isomer_shift_mm_per_s": null, "quadrupole_splitting_mm_per_s": 1.47, "Vzz_1e21_V_per_m2": 13.7, "asymmetry": 0.28, "Vzz_axis": "at 69° to its shortest bond (to Zn)"}}}, "ground_state": {"method": "r²SCAN", "program": "dft", "energy_above_hull_meV_per_atom": 65, "magnetic_order": "none"}, "notes_on_the_results": {"notes": ["The parameters are for atoms at rest. Velocities are for the γ ray of 77.3 keV. The splitting has the sign of eQVzz, for the ground level's tabulated quadrupole moment Q of +547 mb (Stone, IAEA, INDC(NDS)-0833, 2021). A site's number counts its element's sites in the structure's order.", "At Au1 the isomer shift comes out as +5.67 mm/s.", "At Au2 the isomer shift comes out as +4.80 mm/s.", "At Au3 the isomer shift comes out as +5.75 mm/s.", "At Au4 the isomer shift comes out as +2.73 mm/s.", "By Löwdin's projections in the DFT code, Au1's d orbitals hold 9.73 electrons, and dxy + dx²−y² − (dxz + dyz)/2 − dz² is 0.00, with z along the axis of Vzz; Au2's d orbitals hold 9.76 electrons, and dxy + dx²−y² − (dxz + dyz)/2 − dz² is −0.01, with z along the axis of Vzz; Au3's d orbitals hold 9.73 electrons, and dxy + dx²−y² − (dxz + dyz)/2 − dz² is −0.01, with z along the axis of Vzz. These counts move charge from anions to cations, so they compare only between sites with like neighbours, and to about 0.03 electron. A positive imbalance makes Vzz more positive, but uneven p orbitals, which aren't counted, often outweigh it.", "The isomer shift is against a source in Pt, from the density at the nucleus by a straight line that is fitted to the measured shifts of 12 sites. It misses those by nearly a fifth of their range, so the shift isn't given as a value."]}, "run_times": {"this_property": ["r²SCAN single point with electric field gradients (14 atoms, 675 k-points): 38 s on 16 vCPUs (Intel Xeon).", "r²SCAN single point with electric field gradients on a coarser k-mesh as a check (14 atoms, 288 k-points): 1.7 min on 4 vCPUs (Intel Xeon).", "r²SCAN single point (14 atoms, 288 k-points): 46 s on 16 vCPUs (Intel Xeon).", "Together these used 29 vCPU-minutes."]}}